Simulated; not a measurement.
{"formula": "YAlGeO5", "space_group": "Pbam", "property": "infrared spectrum", "method": {"name": "r²SCAN, from the harmonic vibrations at Γ and the Born charges", "program": "dft", "known_error": "In our tests of r²SCAN on 200 measured infrared and Raman lines of 41 crystals, half of the frequencies were within 1.6% and nine in ten within 7%, soft ones worst, but no intensity was compared with a measurement."}, "notes": ["By symmetry, the optical modes are 13Ag + 13B1g + 11B2g + 11B3g, seen in Raman spectra alone; 8B1u + 14B2u + 14B3u, seen in infrared spectra alone; and 9Au, seen in neither.", "Only a few kinds of bond are examined in naming a mode's motion, so it may also stretch others.", "The lines are at their harmonic, transverse frequencies. Stability away from Γ wasn't calculated. Intensities are areas, averaged over directions and for a mole of the formula as it's written. A relative one has the largest as 100, and is null where symmetry forbids the line. Brackets give the direction of the field that is absorbed. Only the main shares of the kinetic energy are given.", "The remaining notes are on the crystal's structure and ground state.", "The gap in r²SCAN is typically 20 to 30% too narrow, by our tests."], "caution": "Some of these results are doubtful; see the notes after them.", "values": {"infrared_active_lines": 36, "strongest_line_cm-1": 486, "its_intensity_km_per_mol": 1180, "total_intensity_km_per_mol": 6156, "highest_polar_longitudinal_frequency_cm-1": 861, "lines": [{"frequency_cm-1": 128, "symmetry": "B2g", "relative_intensity": null, "raman_active": true, "kinetic_energy": "Y 63%, Ge 22%"}, {"frequency_cm-1": 144, "symmetry": "B2u (∥ b)", "relative_intensity": 0, "raman_active": false, "kinetic_energy": "O 39%, Y 36%, Al 15%"}, {"frequency_cm-1": 153, "symmetry": "B3g", "relative_intensity": null, "raman_active": true, "kinetic_energy": "Y 92%"}, {"frequency_cm-1": 153, "symmetry": "Ag", "relative_intensity": null, "raman_active": true, "kinetic_energy": "Y 87%"}, {"frequency_cm-1": 154, "symmetry": "B3u (∥ a)", "relative_intensity": 1, "raman_active": false, "kinetic_energy": "Y 36%, Ge 34%, O 21%"}, {"frequency_cm-1": 162, "symmetry": "Au", "relative_intensity": null, "raman_active": false, "kinetic_energy": "Y 76%, Ge 16%"}, {"frequency_cm-1": 174, "symmetry": "B3u (∥ a)", "relative_intensity": 4, "raman_active": false, "kinetic_energy": "Ge 42%, Y 41%"}, {"frequency_cm-1": 189, "symmetry": "Ag", "relative_intensity": null, "raman_active": true, "kinetic_energy": "Y 85%"}, {"frequency_cm-1": 190, "symmetry": "B2u (∥ b)", "relative_intensity": 2, "raman_active": false, "kinetic_energy": "Ge 47%, Y 42%"}, {"frequency_cm-1": 194, "symmetry": "B3g", "relative_intensity": null, "raman_active": true, "kinetic_energy": "O 68%, Ge 23%"}, {"frequency_cm-1": 198, "symmetry": "B1g", "relative_intensity": null, "raman_active": true, "kinetic_energy": "Y 78%"}, {"frequency_cm-1": 199, "symmetry": "Au", "relative_intensity": null, "raman_active": false, "kinetic_energy": "O 51%, Al 46%"}, {"frequency_cm-1": 202, "symmetry": "B3u (∥ a)", "relative_intensity": 8, "raman_active": false, "kinetic_energy": "Y 71%, Ge 22%"}, {"frequency_cm-1": 203, "symmetry": "B1u (∥ c)", "relative_intensity": 13, "raman_active": false, "kinetic_energy": "Y 36%, O 34%, Al 29%"}, {"frequency_cm-1": 205, "symmetry": "B2u (∥ b)", "relative_intensity": 6, "raman_active": false, "kinetic_energy": "Y 45%, Ge 36%"}, {"frequency_cm-1": 211, "symmetry": "B3g", "relative_intensity": null, "raman_active": true, "kinetic_energy": "Ge 51%, O 47%"}, {"frequency_cm-1": 214, "symmetry": "B1g", "relative_intensity": null, "raman_active": true, "kinetic_energy": "O 65%, Ge 30%"}, {"frequency_cm-1": 216, "symmetry": "B2g", "relative_intensity": null, "raman_active": true, "kinetic_energy": "Ge 36%, O 29%, Y 26%"}, {"frequency_cm-1": 224, "symmetry": "Au", "relative_intensity": null, "raman_active": false, "kinetic_energy": "Ge 45%, O 30%, Y 23%"}, {"frequency_cm-1": 238, "symmetry": "B2g", "relative_intensity": null, "raman_active": true, "kinetic_energy": "O 71%, Ge 18%"}, {"frequency_cm-1": 240, "symmetry": "B2u (∥ b)", "relative_intensity": 3, "raman_active": false, "kinetic_energy": "O 53%, Y 31%, Ge 16%"}, {"frequency_cm-1": 242, "symmetry": "B1g", "relative_intensity": null, "raman_active": true, "kinetic_energy": "Y 92%"}, {"frequency_cm-1": 250, "symmetry": "B3u (∥ a)", "relative_intensity": 0, "raman_active": false, "kinetic_energy": "O 82%"}, {"frequency_cm-1": 252, "symmetry": "Ag", "relative_intensity": null, "raman_active": true, "kinetic_energy": "Ge 50%, O 37%"}, {"frequency_cm-1": 261, "symmetry": "Ag", "relative_intensity": null, "raman_active": true, "kinetic_energy": "Ge 47%, O 47%"}, {"frequency_cm-1": 278, "symmetry": "B1u (∥ c)", "relative_intensity": 9, "raman_active": false, "kinetic_energy": "Ge 34%, O 30%, Y 28%"}, {"frequency_cm-1": 306, "symmetry": "B1g", "relative_intensity": null, "raman_active": true, "kinetic_energy": "Ge 46%, O 42%"}, {"frequency_cm-1": 310, "symmetry": "B2u (∥ b)", "relative_intensity": 15, "raman_active": false, "kinetic_energy": "O 68%, Al 19%"}, {"frequency_cm-1": 310, "symmetry": "B3g", "relative_intensity": null, "raman_active": true, "kinetic_energy": "O 75%"}, {"frequency_cm-1": 314, "symmetry": "B3u (∥ a)", "relative_intensity": 15, "raman_active": false, "kinetic_energy": "O 58%, Al 21%"}, {"frequency_cm-1": 319, "symmetry": "B1g", "relative_intensity": null, "raman_active": true, "kinetic_energy": "Ge 78%, O 16%"}, {"frequency_cm-1": 320, "symmetry": "B2g", "relative_intensity": null, "raman_active": true, "kinetic_energy": "O 82%"}, {"frequency_cm-1": 326, "symmetry": "Au", "relative_intensity": null, "raman_active": false, "kinetic_energy": "O 97%"}, {"frequency_cm-1": 328, "symmetry": "B1u (∥ c)", "relative_intensity": 0, "raman_active": false, "kinetic_energy": "O 94%"}, {"frequency_cm-1": 339, "symmetry": "B3g", "relative_intensity": null, "raman_active": true, "kinetic_energy": "Al 60%, O 39%"}, {"frequency_cm-1": 358, "symmetry": "B2g", "relative_intensity": null, "raman_active": true, "kinetic_energy": "Al 57%, O 38%"}, {"frequency_cm-1": 359, "symmetry": "B2u (∥ b)", "relative_intensity": 37, "raman_active": false, "kinetic_energy": "O 79%"}, {"frequency_cm-1": 359, "symmetry": "Ag", "relative_intensity": null, "raman_active": true, "kinetic_energy": "Ge 64%, O 29%"}, {"frequency_cm-1": 374, "symmetry": "B3u (∥ a)", "relative_intensity": 0, "raman_active": false, "kinetic_energy": "O 69%, Al 26%"}, {"frequency_cm-1": 382, "symmetry": "Ag", "relative_intensity": null, "raman_active": true, "kinetic_energy": "O 93%"}, {"frequency_cm-1": 390, "symmetry": "Au", "relative_intensity": null, "raman_active": false, "kinetic_energy": "O 88%"}, {"frequency_cm-1": 393, "symmetry": "B3g", "relative_intensity": null, "raman_active": true, "kinetic_energy": "Al 70%, O 28%"}, {"frequency_cm-1": 394, "symmetry": "B2g", "relative_intensity": null, "raman_active": true, "kinetic_energy": "Al 63%, O 32%"}, {"frequency_cm-1": 401, "symmetry": "B3u (∥ a)", "relative_intensity": 55, "raman_active": false, "kinetic_energy": "O 71%, Al 16%"}, {"frequency_cm-1": 407, "symmetry": "B1u (∥ c)", "relative_intensity": 0, "raman_active": false, "kinetic_energy": "O 94%"}, {"frequency_cm-1": 409, "symmetry": "B2u (∥ b)", "relative_intensity": 5, "raman_active": false, "kinetic_energy": "O 54%, Al 29%"}, {"frequency_cm-1": 421, "symmetry": "B3u (∥ a)", "relative_intensity": 2, "raman_active": false, "kinetic_energy": "O 80%"}, {"frequency_cm-1": 422, "symmetry": "B3g", "relative_intensity": null, "raman_active": true, "kinetic_energy": "O 95%"}, {"frequency_cm-1": 424, "symmetry": "B2g", "relative_intensity": null, "raman_active": true, "kinetic_energy": "O 97%"}, {"frequency_cm-1": 433, "symmetry": "B1g", "relative_intensity": null, "raman_active": true, "kinetic_energy": "O 88%"}, {"frequency_cm-1": 449, "symmetry": "B2u (∥ b)", "relative_intensity": 2, "raman_active": false, "kinetic_energy": "O 82%"}, {"frequency_cm-1": 453, "symmetry": "B3g", "relative_intensity": null, "raman_active": true, "kinetic_energy": "O 66%, Al 29%"}, {"frequency_cm-1": 459, "symmetry": "Ag", "relative_intensity": null, "raman_active": true, "kinetic_energy": "O 97%"}, {"frequency_cm-1": 460, "symmetry": "B2g", "relative_intensity": null, "raman_active": true, "kinetic_energy": "O 66%, Al 29%"}, {"frequency_cm-1": 466, "symmetry": "Au", "relative_intensity": null, "raman_active": false, "kinetic_energy": "O 83%, Ge 17%"}, {"frequency_cm-1": 481, "symmetry": "B1u (∥ c)", "relative_intensity": 85, "raman_active": false, "kinetic_energy": "O 68%, Ge 28%", "motion": "stretches Ge–O"}, {"frequency_cm-1": 486, "symmetry": "B2u (∥ b)", "relative_intensity": 100, "raman_active": false, "kinetic_energy": "O 56%, Al 43%"}, {"frequency_cm-1": 488, "symmetry": "Ag", "relative_intensity": null, "raman_active": true, "kinetic_energy": "O 89%"}, {"frequency_cm-1": 499, "symmetry": "B1g", "relative_intensity": null, "raman_active": true, "kinetic_energy": "O 84%"}, {"frequency_cm-1": 502, "symmetry": "B3u (∥ a)", "relative_intensity": 6, "raman_active": false, "kinetic_energy": "O 82%"}, {"frequency_cm-1": 507, "symmetry": "B2g", "relative_intensity": null, "raman_active": true, "kinetic_energy": "O 87%", "motion": "stretches Ge–O"}, {"frequency_cm-1": 518, "symmetry": "B3g", "relative_intensity": null, "raman_active": true, "kinetic_energy": "O 91%", "motion": "stretches Ge–O"}, {"frequency_cm-1": 536, "symmetry": "B2u (∥ b)", "relative_intensity": 2, "raman_active": false, "kinetic_energy": "O 91%"}, {"frequency_cm-1": 540, "symmetry": "B1u (∥ c)", "relative_intensity": 52, "raman_active": false, "kinetic_energy": "O 62%, Al 37%"}, {"frequency_cm-1": 542, "symmetry": "Au", "relative_intensity": null, "raman_active": false, "kinetic_energy": "O 63%, Al 33%"}, {"frequency_cm-1": 545, "symmetry": "Ag", "relative_intensity": null, "raman_active": true, "kinetic_energy": "Al 50%, O 48%"}, {"frequency_cm-1": 555, "symmetry": "B1g", "relative_intensity": null, "raman_active": true, "kinetic_energy": "O 88%"}, {"frequency_cm-1": 559, "symmetry": "B3u (∥ a)", "relative_intensity": 6, "raman_active": false, "kinetic_energy": "O 87%"}, {"frequency_cm-1": 564, "symmetry": "Au", "relative_intensity": null, "raman_active": false, "kinetic_energy": "O 81%"}, {"frequency_cm-1": 575, "symmetry": "B3u (∥ a)", "relative_intensity": 22, "raman_active": false, "kinetic_energy": "Al 53%, O 40%"}, {"frequency_cm-1": 586, "symmetry": "B2g", "relative_intensity": null, "raman_active": true, "kinetic_energy": "O 90%"}, {"frequency_cm-1": 590, "symmetry": "B1u (∥ c)", "relative_intensity": 0, "raman_active": false, "kinetic_energy": "O 95%"}, {"frequency_cm-1": 595, "symmetry": "B1g", "relative_intensity": null, "raman_active": true, "kinetic_energy": "O 55%, Al 41%"}, {"frequency_cm-1": 607, "symmetry": "B3g", "relative_intensity": null, "raman_active": true, "kinetic_energy": "O 92%"}, {"frequency_cm-1": 611, "symmetry": "B2u (∥ b)", "relative_intensity": 0, "raman_active": false, "kinetic_energy": "O 84%", "motion": "stretches Ge–O"}, {"frequency_cm-1": 628, "symmetry": "B1g", "relative_intensity": null, "raman_active": true, "kinetic_energy": "O 66%, Al 33%"}, {"frequency_cm-1": 632, "symmetry": "Ag", "relative_intensity": null, "raman_active": true, "kinetic_energy": "O 71%, Al 29%"}, {"frequency_cm-1": 650, "symmetry": "B2u (∥ b)", "relative_intensity": 2, "raman_active": false, "kinetic_energy": "O 57%, Al 34%"}, {"frequency_cm-1": 671, "symmetry": "B1u (∥ c)", "relative_intensity": 15, "raman_active": false, "kinetic_energy": "O 93%", "motion": "stretches Ge–O"}, {"frequency_cm-1": 675, "symmetry": "B3u (∥ a)", "relative_intensity": 14, "raman_active": false, "kinetic_energy": "O 81%", "motion": "stretches Ge–O"}, {"frequency_cm-1": 688, "symmetry": "B3g", "relative_intensity": null, "raman_active": true, "kinetic_energy": "O 95%", "motion": "stretches Ge–O"}, {"frequency_cm-1": 691, "symmetry": "Au", "relative_intensity": null, "raman_active": false, "kinetic_energy": "O 98%"}, {"frequency_cm-1": 692, "symmetry": "B1g", "relative_intensity": null, "raman_active": true, "kinetic_energy": "O 96%", "motion": "stretches Ge–O"}, {"frequency_cm-1": 694, "symmetry": "B2g", "relative_intensity": null, "raman_active": true, "kinetic_energy": "O 96%", "motion": "stretches Ge–O"}, {"frequency_cm-1": 699, "symmetry": "Ag", "relative_intensity": null, "raman_active": true, "kinetic_energy": "O 94%", "motion": "stretches Ge–O"}, {"frequency_cm-1": 716, "symmetry": "B2u (∥ b)", "relative_intensity": 11, "raman_active": false, "kinetic_energy": "O 93%", "motion": "stretches Ge–O"}, {"frequency_cm-1": 728, "symmetry": "B3u (∥ a)", "relative_intensity": 4, "raman_active": false, "kinetic_energy": "O 93%", "motion": "stretches Ge–O"}, {"frequency_cm-1": 732, "symmetry": "Ag", "relative_intensity": null, "raman_active": true, "kinetic_energy": "O 88%", "motion": "stretches Ge–O"}, {"frequency_cm-1": 756, "symmetry": "B1g", "relative_intensity": null, "raman_active": true, "kinetic_energy": "O 92%", "motion": "stretches Ge–O"}, {"frequency_cm-1": 794, "symmetry": "B2u (∥ b)", "relative_intensity": 1, "raman_active": false, "kinetic_energy": "O 90%", "motion": "stretches Ge–O"}, {"frequency_cm-1": 803, "symmetry": "B3u (∥ a)", "relative_intensity": 21, "raman_active": false, "kinetic_energy": "O 87%", "motion": "stretches Ge–O"}, {"frequency_cm-1": 868, "symmetry": "Ag", "relative_intensity": null, "raman_active": true, "kinetic_energy": "O 94%", "motion": "stretches Ge–O"}, {"frequency_cm-1": 885, "symmetry": "B1g", "relative_intensity": null, "raman_active": true, "kinetic_energy": "O 92%", "motion": "stretches Ge–O"}]}, "structure": {"cell": {"a": 7.242, "b": 8.335, "c": 5.611}, "sites": [["Y", "4g", 0.1427, 0.3261, 0], ["Al", "4e", 0, 0, 0.2497], ["Ge", "4h", 0.1194, 0.6441, 0.5], ["O", "4f", 0, 0.5, 0.2861], ["O", "4g", 0.1614, 0.0534, 0], ["O", "4h", 0.1542, 0.0693, 0.5], ["O", "8i", 0.1058, 0.7875, 0.2545]], "relaxed_in": "r²SCAN", "starting_structure": "a calculated one from the Materials Project"}, "ground_state": {"method": "r²SCAN", "program": "dft", "energy_above_hull_meV_per_atom": 0, "magnetic_order": "none"}, "notes_on_the_results": {"notes": ["The second strongest line, at 481 cm⁻¹, is 85% as strong as the strongest, so a small error could make them change places.", "The Born charges, as means over directions and each element's atoms, are 3.80 for Y, 3.03 for Al, 3.65 for Ge and −2.09 for O. A line's dipole needn't follow from the mean Born charges, since their principal values run from −2.72 to −1.44 for O."]}, "run_times": {"this_property": ["r²SCAN DFPT Γ-point phonons, permittivity and Born charges with their ground state (32 atoms, 24 k-points, further k-points of its own for the field's response): 76 s on 16 vCPUs (AMD EPYC)."]}}